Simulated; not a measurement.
{"formula": "Sc2CrVO6", "space_group": "R3", "property": "relaxed structure and formation energy", "method": {"name": "r²SCAN+U (U = 1 eV on Cr and 1 eV on V)", "program": "dft", "known_error": "On oxides and halides with a U in our tests, it missed measured formation enthalpies by 0.03 eV per atom and volumes by 1% on average. Its competing phases and elements may have used any of our builds. Put on one zero, their energies agreed within 0.13 meV per atom in nine of ten, but about one magnetic run in fifty ended in another state."}, "notes": ["A learned potential took the relaxation's first steps, and DFT finished it. No distortion of lower symmetry was looked for, except any that an order of spins or orbitals brings, so the crystal may be unstable against one.", "The hull is built from a list of measured and predicted phases of these elements, in the same method. Most of those were relaxed by a learned potential and then loosely by DFT, which in a few left the potential's cell as it was.", "The energies of the metals with a U, and of O₂, F₂ and Cl₂, each have a shift that is fitted to measured formation enthalpies.", "A label such as Sc1 counts that element's sites, in the structure's order.", "The formation energy is relative to hcp Sc (ferromagnetic in r²SCAN, unlike the real metal; the moments lower that metal by about 40 meV per Sc atom), Cr's fitted energy, V's fitted energy and O₂'s fitted energy.", "Our list of phases has no other structure of this formula, so none was compared.", "Its gap is called direct or indirect in the zone of the magnetic cell, which is twice as large as the crystal's primitive cell and folds its bands.", "In our tests on oxides, the gap in r²SCAN with a U missed measured ones by 0.5 eV on average, and was about as often too wide as too narrow.", "r²SCAN+U can choose the wrong magnetic order, or give one to a crystal that really has none."], "caution": "Some of these results are doubtful; see the notes after them.", "structure": {"cell": {"a": 5.179, "c": 13.837}, "sites": [["Sc", "3a", 0, 0, 0], ["Sc", "3a", 0, 0, 0.4996], ["Cr", "3a", 0, 0, 0.7069], ["V", "3a", 0, 0, 0.2096], ["O", "9b", 0.0454, 0.6912, 0.7779], ["O", "9b", 0.0473, 0.3572, 0.2791]], "relaxed_in": "r²SCAN+U (U = 1 eV on Cr and 1 eV on V)", "before_relaxation": {"source": "a calculated one from the Alexandria database", "space_group": "R3", "cell": {"a": 5.243, "c": 14.071}, "sites": [["Sc", "3a", 0, 0, 0], ["Sc", "3a", 0, 0, 0.4995], ["Cr", "3a", 0, 0, 0.7064], ["V", "3a", 0, 0, 0.2088], ["O", "9b", 0.0432, 0.6865, 0.7771], ["O", "9b", 0.0436, 0.359, 0.278]]}}, "values": {"formation_energy_eV_per_atom": -3.164, "energy_above_hull_meV_per_atom": 36, "band_gap_eV": 1.64, "gap_is_direct": true, "least_direct_gap_eV": 1.64, "density_g_per_cm3": 4.48, "volume_Å3_per_atom": 10.71, "magnetic_order": "antiferromagnetic", "kind_of_order_is_decided_in_this_method": true, "net_moment_μB_per_formula_unit": 0.0, "dimensions_of_bonding": 3, "is_polar": true, "nearest_neighbours_Å": {"Cr–O": 1.99, "V–O": 1.99, "Sc–O": 2.05}, "neighbours": {"Sc1": "6 O (3 at 2.05 and 3 at 2.19 Å) [ScO₆ octahedron, angles 76 to 107°]", "Sc2": "6 O (3 at 2.06 and 3 at 2.20 Å) [ScO₆ octahedron, angles 75 to 107°]", "Cr": "6 O (3 at 1.99 and 3 at 2.02 Å) [CrO₆ octahedron, angles 83 to 98°]", "V": "6 O (3 at 1.99 and 3 at 2.07 Å) [VO₆ octahedron, angles 81 to 99°]", "O1": "1 Cr at 1.99 Å, 2 Sc at 2.06 and 2.19 Å and 1 V at 2.07 Å", "O2": "1 V at 1.99 Å, 1 Cr at 2.02 Å and 2 Sc at 2.05 and 2.20 Å"}, "shortest_distances_of_other_pairs_Å": {"Sc–Cr": 2.87, "Sc–V": 2.9, "Cr–V": 3.75, "Sc–Sc": 3.77}, "lowest_mixture_of_other_formulas": [{"formula": "Sc3CrO6", "space_group": "R-3", "share_of_atoms": 0.667, "formation_energy_eV_per_atom": -3.561, "structure_is_from": "Alexandria"}, {"formula": "V2O3", "space_group": "C2/c", "share_of_atoms": 0.25, "formation_energy_eV_per_atom": -2.517, "structure_is_from": "the Materials Project"}, {"formula": "Cr2O3", "space_group": "R-3c", "share_of_atoms": 0.083, "formation_energy_eV_per_atom": -2.375, "structure_is_from": "the Materials Project"}], "energy_above_that_mixture_meV_per_atom": 36}, "notes_on_the_results": {"notes": ["Through its 6 O, Sc1 shares a face with 1 V, edges with 3 Cr, and corners with 6 Sc (Sc–O–Sc 125°) and 3 V. Through its 6 O, Sc2 shares a face with 1 Cr, edges with 3 V, and corners with 6 Sc (Sc–O–Sc 125°) and 3 Cr. Through its 6 O, Cr shares a face with 1 Sc, edges with 3 Sc, and corners with 3 Sc and 6 V. Through its 6 O, V shares a face with 1 Sc, edges with 3 Sc, and corners with 3 Sc and 6 Cr.", "Occupations of the d shells' natural orbitals, out of 1 for each spin, with U = 1 eV on Cr and 1 eV on V: Cr, majority 0.98 × 3, 0.31 × 2 and minority 0.24 × 2, 0.10, 0.09 × 2; V, majority 0.97 × 2, 0.25 × 2, 0.14 and minority 0.21 × 2, 0.10, 0.08 × 2.", "The electrons with a U may settle in several states, and this is the lowest that a search found in this cell."]}, "run_times": {"relaxation_and_ground_state": ["The learned potential PET-OMat, first guess at the structure, which DFT may not use (10 atoms): 7 s on 4 vCPUs (AMD EPYC).", "r²SCAN+U single point, 13 runs: from 9 s (10 atoms, 98 k-points, light settings) to 69 s (10 atoms, 7×7×7 k-mesh, spin-polarised) on 4 vCPUs, summing to 4.8 min.", "r²SCAN+U single point, 5 runs (20 atoms, spin-polarised): from 18 s (54 k-points, light settings) to 25 s (64 k-points, light settings) on 16 vCPUs (AMD EPYC), summing to 1.8 min.", "r²SCAN+U search for the lowest filling of the orbitals, 2 runs (spin-polarised, light settings): 12 s (20 atoms, 16 k-points) and 82 s (10 atoms, 3×3×3 k-mesh) on 4 vCPUs.", "r²SCAN+U relaxation, 2 runs (spin-polarised): 13 s (20 atoms, 49 k-points, 4 steps) and 16 s (10 atoms, 98 k-points, 5 steps) on 16 vCPUs.", "r²SCAN+U single point with band energies, 2 runs (20 atoms, 196 k-points, spin-polarised): 25 s (bands at 31 k-points) and 29 s (bands at 47 k-points) on 16 vCPUs (AMD EPYC).", "Together these used 76 vCPU-minutes."]}}